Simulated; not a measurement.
{"formula": "RbCoNp2S4", "space_group": "Cmcm", "property": "electric field gradients and quadrupole couplings", "method": {"name": "r²SCAN", "program": "dft", "known_error": "In our tests on 74 crystals, none a known magnet or with a U, 83 quadrupole couplings lay typically 10% from the measured ones, but small ones can be far off, and in four salts with nearly degenerate d orbitals Fe's Mössbauer splittings were mostly 1.6 to 3 times too large."}, "notes": ["The gradients are for atoms at rest. Vzz is the tensor's principal value of largest size. A coupling is the size of eQVzz/h, for the isotope's tabulated quadrupole moment Q (Stone, IAEA, INDC(NDS)-0833, 2021). A site's number counts its element's sites in the structure's order.", "Spin–orbit coupling is left out, which can move the gradients at and beside Np. In our tests it moved some heavy elements' by next to nothing, and Bi's in Bi₂Se₃ by over half.", "The gradients are those of the magnetic state, whose order, uneven filling of the orbitals or slight distortion can give a site a gradient or an asymmetry that the structure's symmetry forbids. Where it makes a site's atoms differ, the largest is given. An NQR line leaves out the hyperfine field of that order, which would split it.", "The remaining notes are on the crystal's structure and ground state.", "A partly filled 5f shell has several states in r²SCAN, and a calculation can end in one that is up to 0.1 eV per atom above the lowest, with another gap and another ranking of the magnetic orders. In our tests, r²SCAN's volumes for metals with moments on uranium, plutonium or americium ran from 6% too small to 15% too large.", "The ground state's moments on neptunium are the spins alone, without the orbital moments that spin–orbit coupling brings. The real moments on neptunium, and their order, may be quite different, and in many such metals they vanish.", "DFT can miss strong correlation in the 5f bands of neptunium, so the real states at the Fermi level may be quite different.", "Without a U, r²SCAN can turn an insulating sulfide or selenide with moments into a metal, as r²SCAN did GaV₄S₈ in our tests, though most such metals had no gap in HSE06 either.", "r²SCAN can give a metal moments that are too large, or that the real one lacks, and can choose the wrong order.", "r²SCAN puts the magnetic metals Cr, Fe and Co too low in energy beside many of their compounds, so this crystal's energy above the hull may be too high."], "caution": "Some of these results are doubtful; see the notes after them.", "structure": {"cell": {"a": 4.034, "b": 14.078, "c": 13.796}, "sites": [["Rb", "4c", 0, 0.1054, 0.25], ["Co", "4c", 0, 0.8378, 0.25], ["Np", "8f", 0, 0.3655, 0.0574], ["S", "4a", 0, 0, 0], ["S", "4c", 0, 0.42, 0.25], ["S", "8f", 0, 0.2594, 0.6138]], "relaxed_in": "r²SCAN", "starting_structure": "a calculated one from the Alexandria database"}, "values": {"sites": {"Rb": {"Vzz_1e21_V_per_m2": -2.02, "asymmetry": 0.38, "isotope": "87Rb", "quadrupole_coupling_size_MHz": 6.52, "highest_NQR_line_MHz": 3.34}, "Co": {"Vzz_1e21_V_per_m2": 1.49, "asymmetry": 0.78, "Vzz_axis": "along a", "isotope": "59Co", "quadrupole_coupling_size_MHz": 15.1, "highest_NQR_line_MHz": 3.03}, "Np": {"Vzz_1e21_V_per_m2": null}, "S1": {"Vzz_1e21_V_per_m2": -0.85, "asymmetry": 0.73, "isotope": "33S", "quadrupole_coupling_size_MHz": 1.43, "highest_NQR_line_MHz": 0.776}, "S2": {"Vzz_1e21_V_per_m2": 5.04, "asymmetry": 0.35, "isotope": "33S", "quadrupole_coupling_size_MHz": 8.45, "highest_NQR_line_MHz": 4.31}, "S3": {"Vzz_1e21_V_per_m2": 2.48, "asymmetry": 0.33, "isotope": "33S", "quadrupole_coupling_size_MHz": 4.16, "highest_NQR_line_MHz": 2.12}}}, "ground_state": {"method": "r²SCAN", "program": "dft", "energy_above_hull_meV_per_atom": 31, "magnetic_order": "ferrimagnetic", "kind_of_order_is_decided_in_this_method": false}, "notes_on_the_results": {"notes": ["In 10²¹ V/m², Vzz comes out as −4.87 (asymmetry 0.85) at Np. That isn't given as a value, since the f shell may be partly filled, and this calculation can't be relied on for which of its orbitals are filled.", "At Co, a coarser mesh of k-points changes the gradient by 6%.", "By Löwdin's projections, Co's d orbitals hold 7.75 electrons, and dxy + dx²−y² − (dxz + dyz)/2 − dz² is +0.14, with z along the axis of Vzz. These counts move charge from anions to cations, so they compare only between sites with like neighbours, and to about 0.03 electron. A positive imbalance makes Vzz more positive, but uneven p orbitals, which aren't counted, often outweigh it.", "At Rb, S1, S2 and S3, a coarser mesh of k-points may change the gradient by up to a quarter, or by 0.04 × 10²¹ V/m² where it is small.", "Where the asymmetry is near 1, Vzz's sign and axis say little.", "The remaining notes are on the crystal's structure and ground state.", "The magnetic order is undecided, since the runs disagree on how the lowest states rank.", "Against the structure on which the magnetic orders were first compared, the lowest one's relaxation strains the crystal by up to 1.5% and shifts atoms by up to 0.11 Å."]}, "run_times": {"this_property": ["r²SCAN single point with electric field gradients (16 atoms, 540 k-points, spin-polarised): 17 min on 32 vCPUs (Intel Xeon).", "r²SCAN single point with electric field gradients (16 atoms, 240 k-points, spin-polarised): 15 min on 16 vCPUs (Intel Xeon).", "r²SCAN single point (16 atoms, 240 k-points, spin-polarised): 31 min on 16 vCPUs (Intel Xeon).", "Together these used 21 vCPU-hours."]}}